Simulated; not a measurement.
{"title": "First ligand exchange, on β-Si₃N₄(0001) with 6.0 NH₂ and 6.0 NH per nm²: B₂H₆ binds at N–H and loses H as H₂", "sort": "first ligand exchange", "process": "Steps of this sort occur in a precursor's half-cycle of atomic layer deposition. These molecules and this surface are one of many combinations that were calculated for comparison, and need not be a working process.", "equation": "N–H* + B₂H₆ → N–B₂H₅* + H₂", "notation": "A star marks what is bound to the surface.", "surface": "β-Si₃N₄(0001) with 6.0 NH₂ and 6.0 NH per nm²", "molecules": ["B₂H₆, diborane", "H₂, hydrogen"], "series": [{"series": "on several surfaces: B₂H₆ binds at X–H and loses H as H₂", "what_changes": "the surface", "here": "β-Si₃N₄(0001) with 6.0 NH₂ and 6.0 NH per nm²"}, {"series": "on β-Si₃N₄(0001) with 6.0 NH₂ and 6.0 NH per nm²: a precursor of B binds at N–H and loses H as H₂", "what_changes": "the rest of the precursor", "here": "B₂H₆"}], "method": {"slab": "The slab was cut from the bulk crystal, with five atomic planes. Its lowest layers are held at the bulk's places, and their cut bonds are capped with H. Its top was annealed with the learned potential PET-MAD-S 1.6, and r²SCAN+rVV10 then chose among several forms. The cell has r²SCAN+rVV10's own lattice constants. The crystal's own narrow channels run straight through the slab, to its held back. For this record DFT relaxed all but the 60 held atoms of the slab's 159 (Si₄₅N₆₉H₄₅), in a periodic cell of 13.16 by 13.16 Å at 120° (1.50 nm²) that is 25 Å high.", "dft": "Plane-wave PAW DFT in our DFT code, with a cutoff of 510 eV (around which the plane waves fade out), the Γ point alone, Gaussian smearing of 0.01 eV and a dipole correction. Each gas is one molecule in a box, at the same cutoff. Structures were converged on r²SCAN+rVV10's own forces, to 0.03 eV/Å unless a doubt says otherwise, by our optimiser, in which a learned potential only chooses the next point. Each energy is then a single point with a search for lower electronic states, magnetic ones included. The values in HSE06-D3(BJ), rev-vdW-DF2, RPBE and ωB97M-V are such single points on r²SCAN+rVV10's structures, and not those methods' own minima or saddles. RPBE has no dispersion term, so can put a state that dispersion binds, as it does a large adsorbed molecule, far too high. The values on a finer k-mesh are single points on the same structures. VASP 6.6.1 repeated r²SCAN+rVV10's single points, with its own PAW datasets and a cutoff of 600 eV.", "search": "Paths were searched with the potential PET-MAD (PET-MAD-S 1.6, learned from r²SCAN without spin), with D3(BJ) added. From 8 choices of reacting atoms it relaxed 191 poses with the bonds half made, tried to climb from 13 of them to saddles, and drove the bonds from 20 other starts, and found 4 paths, repeats included. The choices were of these sorts: at an NH₂ bonded to one Si, with that group's own hydrogen; at an NH bonded to two Si, with that group's own hydrogen; at an NH₂ bonded to one Si, with the proton of a neighbour, an NH bonded to two Si; at an NH bonded to two Si, with the proton of a neighbour, an NH₂ bonded to one Si. A second learned potential made 126 further searches for saddles and relaxed 200 poses of the adsorbed gas. 5 of the lowest paths were then tried in DFT. The record gives one that runs downhill from the gas if there is one, and otherwise the lowest, preferring those without side reactions. Each saddle has a negative curvature in DFT, and was followed down on both sides. A lower path, or another reaction altogether, may exist. Any barrier between the gas and the path's start wasn't searched for in DFT.", "clusters": "A value “on a cluster” is the slab's in ωB97M-V, plus the named method's less ωB97M-V's on H17B2N3Si3, which is cut from each structure around the reacting atoms, with H on its 8 cut bonds. A gas is its own cluster. Those runs are our DFT code's, all-electron and scalar-relativistic, with the functionals in x2c-TZVPPall with added diffuse functions, and with no counterpoise correction. CCSD(T) is on restricted Hartree–Fock orbitals, with a frozen core and frozen natural orbitals, in x2c-TZVPPall, and MP2 adds the step to x2c-QZVPPall with diffuse functions, without extrapolating. Whatever the cluster leaves out, such as most of a molecule's binding by dispersion, stays the hybrid's. As a test of the cut, the change from r²SCAN+rVV10 to ωB97M-V in the reaction energy differs by 0.02 eV between cluster and slab, or 3% of that value.", "zero_point_terms": "They are harmonic, from the vibrations of 16 atoms at and around the reacting bonds, with all the others held. Each is for r²SCAN+rVV10's own states, and needn't suit a method whose value is between others.", "warnings": "The optimiser's points go through the program's interface for dynamics, which can warn of a trajectory's energy whenever the search jumps to an unrelated structure. A real change of electronic state at a given structure shows against its single point, and is then listed as a doubt."}, "known_errors": ["This sort of step missed our check against measurements. Against 4 measured apparent activation energies, of silanes with silica's OH and of water with Al–CH₃, with zero-point terms added, r²SCAN+rVV10 was off by 0.27 eV on average (31% of their mean size), and too low in 2. On the same structures the error was 0.26 eV (30%) in HSE06-D3(BJ), 0.28 eV (33%) in rev-vdW-DF2, 0.48 eV (56%) in RPBE. Of 5 differences over 0.3 eV between those cases, r²SCAN+rVV10 had the right sign in 3, and was off by 0.45 eV (55%) on average. One reference was measured in supercritical CO₂, and one is our slope through two measured rates. No barrier of a metal precursor, or on a nitride, was checked. As a rough test of energies, one molecule's ligand exchanges in r²SCAN+rVV10 released this share of a whole cycle's measured heat, which includes the film's condensation: 72% for Al₂O₃.", "In 97 random steps of this kind, searched with one potential, a second search with twice the tries found a path more than 0.1 eV lower, or one with no barrier, in 16, where barriers averaged 0.9 eV. Three slower ones hadn't ended, and neither search can find a mechanism that wasn't among its routes.", "On our structures, mostly of non-metals, VASP's single points repeated 133 of r²SCAN+rVV10's barriers to 0.008 eV on average (1% of their mean size), and 159 reaction energies to 0.012 eV (1%). A finer k-mesh moved such values by under 0.01 eV on average (under 1%), and by 0.17 eV at most.", "Energies are electronic ones, extrapolated to no smearing, with no zero-point, thermal or entropy terms and no spin–orbit coupling. They hold for this slab and coverage, and the slab's size wasn't varied for this case."], "doubts": ["Some of these results are doubtful; see the notes after them."], "reacting_bonds": {"site_and_mechanism": "at an NH₂ bonded to one Si, with the proton of a neighbour, an NH bonded to two Si", "bonds_to_form": ["H128–H161", "B160–N134"], "bonds_to_break": ["N104–H128", "B160–H161"], "pairs_that_the_search_drew_together": ["H140–N104"], "bonds_free_to_break_or_stay": ["N134–H140", "B160–H162"]}, "outcome": "One saddle was found on the path.", "values": [{"quantity": "barrier, for a later part of the step, with further reactions", "definition": "The energy of the saddle less that of the path's start. It isn't that of the equation as written, since other bonds have changed too (in the path's start, B160–B164 parted).", "eV": {"r²SCAN+rVV10": 1.63, "CCSD(T) on a cluster": 1.78, "HSE06-D3(BJ)": 1.73, "rev-vdW-DF2": 1.6, "RPBE": 1.68, "ωB97M-V": 1.76, "r²SCAN+rVV10 on a finer k-mesh": 1.63, "r²SCAN+rVV10 in VASP": 1.62}, "agreement": "The slab's 4 methods with dispersion span 0.16 eV, or 10% of r²SCAN+rVV10's value.", "zero_point_term_to_add_eV": {"r²SCAN+rVV10": -0.19}}, {"quantity": "saddle's energy from the gas, for a later part of the step", "definition": "The energy of the saddle less that of the reactants apart. It's negative where the saddle lies below the gas's level.", "eV": {"r²SCAN+rVV10": 0.85, "CCSD(T) on a cluster": 1.04, "HSE06-D3(BJ)": 0.85, "rev-vdW-DF2": 0.83, "RPBE": 1.6, "ωB97M-V": 1.01, "r²SCAN+rVV10 on a finer k-mesh": 0.85, "r²SCAN+rVV10 in VASP": 0.84}, "agreement": "The slab's 4 methods with dispersion agree on the sign, and span 0.18 eV, or 21% of r²SCAN+rVV10's value. RPBE, without dispersion, has the same sign as r²SCAN+rVV10.", "zero_point_term_to_add_eV": {"r²SCAN+rVV10": -0.1}}, {"quantity": "reverse barrier, for a part of the step", "definition": "The energy of the saddle less that of the path's end.", "eV": {"r²SCAN+rVV10": 1.62, "CCSD(T) on a cluster": 1.76, "HSE06-D3(BJ)": 1.64, "rev-vdW-DF2": 1.64, "RPBE": 1.89, "ωB97M-V": 1.72, "r²SCAN+rVV10 on a finer k-mesh": 1.62, "r²SCAN+rVV10 in VASP": 1.61}, "agreement": "The slab's 4 methods with dispersion span 0.10 eV, or 6% of r²SCAN+rVV10's value.", "zero_point_term_to_add_eV": {"r²SCAN+rVV10": 0.02}}, {"quantity": "adsorption energy", "definition": "The energy of the adsorbed complex less that of the reactants apart. It's negative where the gas binds, before it reacts. Only places near the reacting sites were searched.", "eV": {"r²SCAN+rVV10": -0.33, "CCSD(T) on a cluster": -0.35, "HSE06-D3(BJ)": -0.35, "rev-vdW-DF2": -0.3, "RPBE": 0.11, "ωB97M-V": -0.35, "r²SCAN+rVV10 on a finer k-mesh": -0.33, "r²SCAN+rVV10 in VASP": -0.34}, "agreement": "The slab's 4 methods with dispersion agree on the sign, and span 0.05 eV, or 15% of r²SCAN+rVV10's value. RPBE, without dispersion, has the opposite sign to r²SCAN+rVV10.", "zero_point_term_to_add_eV": {"r²SCAN+rVV10": 0.05}}, {"quantity": "reaction energy", "definition": "The energy of the products apart less that of the reactants apart. It's negative where the step releases energy. The surface after was relaxed from this path's end, and may not be in its lowest form.", "eV": {"r²SCAN+rVV10": -0.72, "CCSD(T) on a cluster": -0.65, "HSE06-D3(BJ)": -0.71, "rev-vdW-DF2": -0.76, "RPBE": -0.3, "ωB97M-V": -0.64, "r²SCAN+rVV10 on a finer k-mesh": -0.71, "r²SCAN+rVV10 in VASP": -0.72}, "agreement": "The slab's 4 methods with dispersion agree on the sign, and span 0.12 eV, or 17% of r²SCAN+rVV10's value. RPBE, without dispersion, has the same sign as r²SCAN+rVV10.", "zero_point_term_to_add_eV": {"r²SCAN+rVV10": -0.18}}, {"quantity": "reaction energy to the lowest product found", "definition": "The same equation's energy, to the lowest product of a separate search over sites and conformers, which a learned potential proposed and DFT relaxed. No path to that product was calculated. This case's series take this value. Its route or site, before it relaxed: at an NH₂ bonded to one Si, with that group's own hydrogen. In it N134 is bonded to H140, B164, B160 and Si86; B160 is bonded to H161, H163, H166, N134 and B164; B164 is bonded to H167, H165, H166, N134 and B160.", "eV": {"r²SCAN+rVV10": -1.26, "HSE06-D3(BJ)": -1.31, "rev-vdW-DF2": -1.29, "RPBE": -0.62, "ωB97M-V": -1.29, "r²SCAN+rVV10 on a finer k-mesh": -1.26, "r²SCAN+rVV10 in VASP": -1.25}, "agreement": "The slab's 4 methods with dispersion agree on the sign, and span 0.05 eV, or 4% of r²SCAN+rVV10's value. RPBE, without dispersion, has the same sign as r²SCAN+rVV10."}, {"quantity": "reaction energy before anything leaves", "definition": "The energy of the path's end less that of the reactants apart.", "eV": {"r²SCAN+rVV10": -0.77, "CCSD(T) on a cluster": -0.72, "HSE06-D3(BJ)": -0.79, "rev-vdW-DF2": -0.82, "RPBE": -0.29, "ωB97M-V": -0.71, "r²SCAN+rVV10 on a finer k-mesh": -0.77, "r²SCAN+rVV10 in VASP": -0.78}, "agreement": "The slab's 4 methods with dispersion agree on the sign, and span 0.11 eV, or 14% of r²SCAN+rVV10's value. RPBE, without dispersion, has the same sign as r²SCAN+rVV10.", "zero_point_term_to_add_eV": {"r²SCAN+rVV10": -0.12}}, {"quantity": "desorption energy of what leaves", "definition": "The energy of the products apart less that of the path's end. It includes the surface's relaxation afterwards, and no barrier to it was searched for.", "eV": {"r²SCAN+rVV10": 0.05, "CCSD(T) on a cluster": 0.07, "HSE06-D3(BJ)": 0.08, "rev-vdW-DF2": 0.06, "RPBE": -0.01, "ωB97M-V": 0.07, "r²SCAN+rVV10 on a finer k-mesh": 0.05, "r²SCAN+rVV10 in VASP": 0.06}, "agreement": "The slab's 4 methods with dispersion agree on the sign, and span 0.03 eV.", "zero_point_term_to_add_eV": {"r²SCAN+rVV10": -0.05}}], "notes": ["No rate is given, since the barrier or the vibrations that were calculated don't support one."], "states": {"about": "All of these are r²SCAN+rVV10's, unless a key names another method. An atom's number is its place in the cell, and a bonded neighbour is any atom within about 1.3 times the sum of the covalent radii, which at a saddle can be a mere contact. Energies count from the surface before the step, with any arriving gas far away. An imaginary wavenumber is from DFT's curvature along a direction that the optimiser's model gave, so its size is a lower limit. Stiff vibrations are the harmonic ones above 1300 cm⁻¹, of the atoms around the reacting bonds alone. A slab's gap and edges are those of the whole thin slab at its k-points, surface states and underside included, so they aren't the material's own. Where a molecule has no bound empty level, its LUMO is a state of its box. The dipole is the whole cell's, and is positive where its positive end is on top.", "in_order": [{"state": "the surface before the step", "is": "a minimum", "lengths_Å": {"N104–H128": 1.02, "H140–N104": 2.24, "N134–H140": 1.01}, "stiff_vibrations_per_cm": [1537, 3419, 3521, 3624], "bonded_neighbours_Å": {"N104": "H128 1.02, Si68 1.71, Si91 1.71", "H128": "N104 1.02", "N134": "H140 1.01, H137 1.01, Si86 1.73", "H140": "N134 1.01"}, "bader_charges_e": {"N104": -2.03, "H128": 0.41, "N134": -1.57, "H140": 0.4}, "gap_eV": {"r²SCAN+rVV10": 3.73, "HSE06-D3(BJ)": 4.21}, "band_edges_from_the_vacuum_eV": {"r²SCAN+rVV10": {"highest_filled": -4.25, "lowest_empty": -0.52}, "HSE06-D3(BJ)": {"highest_filled": -4.84, "lowest_empty": -0.63}}, "dipole_e_Å": 0.76}, {"state": "the arriving gas", "is": "a molecule of B₂H₆", "lengths_Å": {"B160–H161": 1.19, "B160–H162": 1.31}, "stiff_vibrations_per_cm": [1714, 1884, 2027, 2184, 2597, 2612, 2690, 2705], "bonded_neighbours_Å": {"B160": "H163 1.19, H161 1.19, H166 1.31, H162 1.31, B164 1.75", "H161": "B160 1.19", "H162": "B164 1.31, B160 1.31"}, "bader_charges_e": {"B160": 1.89, "H161": -0.61, "H162": -0.67}, "homo_lumo_gap_eV": {"r²SCAN+rVV10": 6.54, "HSE06-D3(BJ)": 7.48}}, {"state": "the adsorbed complex", "is": "a minimum off the path, the lowest that was found with the gas whole, which may lie at another site", "energy_eV": -0.33, "lengths_Å": {"B160–H161": 1.19, "B160–H162": 1.32, "B164–N134": 3.16, "B160–N142": 3.18}, "bonded_neighbours_Å": {"N134": "H137 1.01, H140 1.01, Si86 1.73", "N142": "H148 1.01, H146 1.01, Si88 1.73", "B160": "H161 1.19, H163 1.19, H166 1.31, H162 1.32, B164 1.75", "H161": "B160 1.19", "H162": "B164 1.32, B160 1.32", "B164": "H165 1.19, H167 1.19, H162 1.32, H166 1.32, B160 1.75"}, "bader_charges_e": {"N134": -1.56, "N142": -1.56, "B160": 1.89, "H161": -0.62, "H162": -0.66, "B164": 1.89, "sum over the atoms from the gas": -0.02}, "gap_eV": {"r²SCAN+rVV10": 3.15, "HSE06-D3(BJ)": 4.05}, "dipole_e_Å": 0.67}, {"state": "the path's start", "is": "a minimum", "energy_eV": -0.78, "lengths_Å": {"H128–H161": 3.02, "B160–N134": 1.58, "N104–H128": 1.03, "B160–H161": 1.21, "H140–N104": 1.79, "N134–H140": 1.05, "B160–H162": 2.5}, "bonded_neighbours_Å": {"N104": "H128 1.03, Si68 1.72, Si91 1.73", "H128": "N104 1.03", "N134": "H137 1.02, H140 1.05, B160 1.58, Si86 1.82", "H140": "N134 1.05", "B160": "H163 1.20, H161 1.21, H166 1.29, N134 1.58", "H161": "B160 1.21", "H162": "B164 1.21"}, "bader_charges_e": {"N104": -2.02, "H128": 0.42, "N134": -1.68, "H140": 0.47, "B160": 1.96, "H161": -0.63, "H162": -0.65, "sum over the atoms from the gas": -0.06}, "gap_eV": {"r²SCAN+rVV10": 4.31, "HSE06-D3(BJ)": 4.86}, "dipole_e_Å": -0.21, "other_bonds_since_the_reactants": "B160–B164 parted"}, {"state": "the saddle", "is": "a saddle", "energy_eV": 0.85, "lengths_Å": {"H128–H161": 0.84, "B160–N134": 1.44, "N104–H128": 1.64, "B160–H161": 1.54, "H140–N104": 1.02, "N134–H140": 1.97, "B160–H162": 2.65}, "angles_deg": {"N104–H128–H161": 168, "B160–H161–H128": 106, "H161–B160–N134": 112, "H140–N134–B160": 95, "H162–B160–N134": 150}, "imaginary_wavenumber_per_cm": 465, "bonded_neighbours_Å": {"N104": "H140 1.02, Si68 1.74, Si91 1.74", "H128": "H161 0.84", "N134": "H137 1.01, B160 1.44, Si86 1.75", "H140": "N104 1.02", "B160": "H163 1.19, H166 1.28, N134 1.44, B164 2.17", "H161": "H128 0.84", "H162": "B164 1.20"}, "bader_charges_e": {"N104": -1.95, "H128": 0.27, "N134": -1.94, "H140": 0.41, "B160": 2.02, "H161": -0.28, "H162": -0.64}, "gap_eV": {"r²SCAN+rVV10": 4.23, "HSE06-D3(BJ)": 4.76}, "dipole_e_Å": -0.01}, {"state": "the path's end", "is": "a minimum", "energy_eV": -0.77, "lengths_Å": {"H128–H161": 0.74, "B160–N134": 1.41, "N104–H128": 4.76, "B160–H161": 4.41, "H140–N104": 1.02, "N134–H140": 2.84, "B160–H162": 2.54}, "bonded_neighbours_Å": {"N104": "H140 1.02, Si68 1.71, Si91 1.72", "H128": "H161 0.74", "N134": "H137 1.02, B160 1.41, Si86 1.74", "H140": "N104 1.02", "B160": "H163 1.19, H166 1.41, H165 1.42, N134 1.41, B164 1.81", "H161": "H128 0.74", "H162": "B164 1.19"}, "bader_charges_e": {"N104": -2.02, "H128": 0.01, "N134": -2.0, "H140": 0.41, "B160": 2.04, "H161": -0.02, "H162": -0.61}, "gap_eV": {"r²SCAN+rVV10": 4.08, "HSE06-D3(BJ)": 4.58}, "dipole_e_Å": 0.34, "other_bonds_since_the_reactants": "B160–H165 formed"}, {"state": "the surface after the step", "is": "a minimum", "lengths_Å": {"B160–N134": 1.41, "H140–N104": 1.02, "N134–H140": 2.84, "B160–H162": 2.54}, "bonded_neighbours_Å": {"N104": "H140 1.02, Si68 1.71, Si91 1.72", "N134": "H137 1.02, B160 1.41, Si86 1.74", "H140": "N104 1.02", "B160": "H163 1.19, H166 1.41, H165 1.42, N134 1.41, B164 1.81", "H162": "B164 1.19"}, "bader_charges_e": {"N104": -2.02, "N134": -2.0, "H140": 0.41, "B160": 2.04, "H162": -0.61}, "gap_eV": {"r²SCAN+rVV10": 4.0, "HSE06-D3(BJ)": 4.5}, "band_edges_from_the_vacuum_eV": {"r²SCAN+rVV10": {"highest_filled": -4.75, "lowest_empty": -0.75}, "HSE06-D3(BJ)": {"highest_filled": -5.33, "lowest_empty": -0.83}}, "dipole_e_Å": 0.34, "other_bonds_since_the_reactants": "B160–H165 formed"}, {"state": "the leaving gas", "is": "a molecule of H₂", "lengths_Å": {"H128–H161": 0.74}, "stiff_vibrations_per_cm": [4433], "bonded_neighbours_Å": {"H128": "H161 0.74", "H161": "H128 0.74"}, "bader_charges_e": {"H128": 0.0, "H161": 0.0}, "homo_lumo_gap_eV": {"r²SCAN+rVV10": 10.91, "HSE06-D3(BJ)": 11.48}}]}, "structures": {"about": "Positions in Å of the reacting groups and the atoms that hold them, with the vacuum along +z. The slab is periodic in its plane, so two bonded atoms may be printed a cell apart. The minima and saddles are r²SCAN+rVV10's.", "the path's start": "Si68 2.68 7.39 11.55; Si86 1.51 9.85 12.98; Si91 1.15 5.16 13.03; N104 2.20 6.53 12.96; H128 3.01 6.38 13.57; N134 1.73 8.82 14.46; H137 0.83 8.90 14.93; H140 1.76 7.85 14.08; B160 2.79 8.92 15.63; H161 3.92 8.72 15.23; H162 0.94 10.32 16.55; H163 2.50 8.19 16.52; B164 2.07 10.66 16.80; H165 2.30 11.80 16.45; H166 2.95 10.17 15.93; H167 2.46 10.40 17.90", "the saddle": "Si68 2.68 7.41 11.54; Si86 1.53 9.84 13.03; Si91 1.14 5.14 13.01; N104 2.13 6.58 12.97; H128 3.21 7.04 14.11; N134 1.73 8.93 14.51; H137 0.81 8.62 14.80; H140 1.56 7.27 13.46; B160 2.73 8.41 15.40; H161 3.68 7.43 14.69; H162 4.48 8.79 17.36; H163 2.42 7.70 16.30; B164 4.01 9.64 16.65; H165 2.97 10.13 17.00; H166 3.85 9.05 15.44; H167 4.80 10.42 16.18", "the path's end": "Si68 2.67 7.40 11.55; Si86 1.53 9.83 13.02; Si91 1.14 5.15 13.02; N104 2.20 6.50 12.94; H128 5.49 7.01 16.34; N134 1.95 8.88 14.42; H137 1.86 7.90 14.17; H140 3.00 6.38 13.57; B160 2.15 9.07 15.80; H161 5.65 6.67 16.98; H162 2.46 10.45 17.91; H163 2.27 8.13 16.52; B164 2.26 10.61 16.75; H165 1.23 9.95 16.43; H166 3.17 9.99 16.11; H167 2.17 11.70 16.29"}, "notes_on_the_results": {"doubts": ["At the path's start B160–H162 parted already. No saddle was located for that, and one may lie higher.", "By the path's start, B160–B164 parted too. The equation doesn't show that, and the energies include it.", "The barrier counts from the path's start, in which a bond has already changed, and which lies 0.45 eV below the whole adsorbed gas."]}, "run_times": ["search for the step's paths with the learned potential PET-MAD and D3(BJ) (167 atoms): 8,532 s on 16 vCPUs (AMD EPYC).", "first guesses at the step's saddles with the learned potential PET-MAD and D3(BJ) (167 atoms): 373 s on 16 vCPUs (Intel Xeon).", "searches for saddles and their ends with a learned potential, and not DFT, 3 runs (167 atoms): 14 to 547 s each on one shared H100.", "relaxations with a learned potential, and not DFT, 2 runs (165 to 167 atoms): 35 to 68 s each on one shared H100.", "checks of the proposed structures with the learned potential PET-MAD and D3(BJ), 2 runs (167 atoms): 36 to 1,882 s each on 8 vCPUs (AMD EPYC, Intel Xeon).", "r²SCAN+rVV10 relaxation in our DFT code, with the learned potential PET-MAD choosing the steps, 8 runs (159 to 167 atoms): 33 to 112 s each on 16 vCPUs (AMD EPYC).", "r²SCAN+rVV10 single point in our DFT code, with a search for lower electronic states, 14 runs (159 to 167 atoms): 46 to 162 s each on 16 vCPUs (AMD EPYC).", "r²SCAN+rVV10 relaxation of a molecule in our DFT code, with the learned potential PET-MAD choosing the steps, 2 runs (2 to 8 atoms): 21 to 33 s each on 8 vCPUs (AMD EPYC, Intel Xeon).", "r²SCAN+rVV10 single point of a molecule in our DFT code, with a search for lower electronic states, 4 runs (2 to 8 atoms): 20 to 34 s each on 8 vCPUs (AMD EPYC, Intel Xeon).", "r²SCAN+rVV10 search for saddles and their ends in our DFT code, with the learned potential PET-MAD choosing the steps, 2 runs (167 atoms): 1,259 to 1,636 s each on 16 vCPUs (AMD EPYC).", "search for the lowest product with the learned potential PET-MAD and D3(BJ) (167 atoms): 591 s on 16 vCPUs (AMD EPYC).", "rev-vdW-DF2 single point in our DFT code, with a search for lower electronic states, 3 runs (159 to 167 atoms): 39 to 55 s each on 16 vCPUs (AMD EPYC).", "RPBE single point in our DFT code, with a search for lower electronic states, 3 runs (159 to 167 atoms): 32 to 48 s each on 16 vCPUs (AMD EPYC, Intel Xeon).", "HSE06-D3(BJ) single point in our DFT code, with a search for lower electronic states, 3 runs (159 to 167 atoms): 13 to 16 s each on one H200.", "ωB97M-V single point in our DFT code, with a search for lower electronic states, 3 runs (159 to 167 atoms): 23 to 25 s each on one H200.", "rev-vdW-DF2 single point of a molecule in our DFT code, with a search for lower electronic states, 2 runs (2 to 8 atoms): 15 to 20 s each on 8 vCPUs (AMD EPYC).", "RPBE single point of a molecule in our DFT code, with a search for lower electronic states, 2 runs (2 to 8 atoms): 7 to 12 s each on 8 vCPUs (AMD EPYC).", "HSE06-D3(BJ) single point of a molecule in our DFT code, with a search for lower electronic states, 2 runs (2 to 8 atoms): 13 to 22 s each on 8 vCPUs (AMD EPYC).", "ωB97M-V single point of a molecule in our DFT code, with a search for lower electronic states, 2 runs (2 to 8 atoms): 38 to 63 s each on 8 vCPUs (AMD EPYC).", "rev-vdW-DF2 single points on 4 structures in our DFT code, with a search for lower electronic states (167 atoms): 229 s on 16 vCPUs (Intel Xeon).", "RPBE single points on 4 structures in our DFT code, with a search for lower electronic states (167 atoms): 123 s on 16 vCPUs (AMD EPYC).", "HSE06-D3(BJ) single points on 4 structures in our DFT code, with a search for lower electronic states (167 atoms): 49 s on one H200.", "ωB97M-V single points on 4 structures in our DFT code, with a search for lower electronic states (167 atoms): 85 s on one H200.", "r²SCAN+rVV10 single points on 4 structures in our DFT code, with a search for lower electronic states (167 atoms): 664 s on 16 vCPUs (AMD EPYC).", "r²SCAN+rVV10 force constants by finite differences in our DFT code, 6 runs (159 to 167 atoms): 378 to 968 s each on 16 vCPUs (AMD EPYC).", "r²SCAN+rVV10 force constants by finite differences in our DFT code, 2 runs (2 to 8 atoms): 27 to 192 s each on 8 vCPUs (AMD EPYC).", "single points of a molecule or a capped cluster in HSE06-D3(BJ), ωB97M-V, r²SCAN+rVV10, in a triple-zeta basis, in our DFT code, 8 runs (2 to 25 atoms): 4 to 32 s each on 8 vCPUs (AMD EPYC, Intel Xeon).", "CCSD(T) of a molecule or a capped cluster in a triple-zeta basis, with MP2 in a quadruple-zeta one, in our DFT code, 6 runs (17 to 25 atoms): 73 to 173 s each on 16 vCPUs (AMD EPYC, Intel Xeon).", "CCSD(T) of a molecule or a capped cluster in a triple-zeta basis, with MP2 in a quadruple-zeta one, in our DFT code, 2 runs (2 to 8 atoms): 4 to 9 s each on 8 vCPUs (AMD EPYC, Intel Xeon)."]}